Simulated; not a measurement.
{"formula": "C36H34CoN2O6", "space_group": "P-1", "property": "refractive index and optical absorption", "method": {"name": "r²SCAN+rVV10 by independent particles, moved to HSE06's gap, without excitons, local fields, phonons or spin–orbit coupling", "program": "dft", "known_error": "We have no test on magnets, and in our tests on 54 other crystals with direct gaps over 1.2 eV, it missed the refractive index measured below the gap by 3% on average."}, "notes": ["In a magnet one shift for all transitions is crude, and those within an ion's own shell, which colour many such crystals, are missing. Local fields would lower the index and the absorption most for light polarised perpendicular to its chains.", "The onsets share the error of HSE06's gap. In our tests on 44 magnetic insulators of 3d metals, HSE06 missed the measured gap, mostly an edge of absorption, by 0.7 eV on average, and was usually too wide.", "Coordinates of k are in the reciprocal axes of the conventional cell.", "The remaining notes are on the crystal's structure and ground state.", "Without a U, the gap in r²SCAN+rVV10 of a compound with moments on an open d shell can be several times too narrow.", "r²SCAN+rVV10 can choose the wrong magnetic order, or give one to a crystal that really has none."], "caution": "Some of these results are doubtful; see the notes after them.", "structure": {"cell": {"a": 6.096, "b": 7.255, "c": 17.201, "alpha": 97.83, "beta": 96.34, "gamma": 95.22}, "sites": [["N", "2i", 0.3936, 0.399, 0.913], ["H", "2i", 0.0253, 0.9052, 0.2561], ["H", "2i", 0.0216, 0.7029, 0.5193], ["H", "2i", 0.0323, 0.3482, 0.2359], ["H", "2i", 0.1492, 0.5662, 0.9471], ["H", "2i", 0.1988, 0.5611, 0.8472], ["H", "2i", 0.1849, 0.7248, 0.6778], ["H", "2i", 0.2276, 0.5406, 0.3586], ["H", "2i", 0.2816, 0.3159, 0.7195], ["H", "2i", 0.2795, 0.4837, 0.0865], ["H", "2i", 0.3322, 0.0269, 0.3629], ["H", "2i", 0.3247, 0.9252, 0.4955], ["H", "2i", 0.3225, 0.7321, 0.1067], ["H", "2i", 0.3258, 0.3331, 0.4639], ["H", "2i", 0.3939, 0.6894, 0.9231], ["H", "2i", 0.4026, 0.1333, 0.9393], ["H", "2i", 0.3782, 0.9107, 0.8019], ["H", "2i", 0.4119, 0.5946, 0.1803], ["Co", "1a", 0, 0, 0], ["C", "2i", 0.0247, 0.8612, 0.3139], ["C", "2i", 0.0195, 0.7487, 0.4619], ["C", "2i", 0.1479, 0.2641, 0.6724], ["C", "2i", 0.1551, 0.3221, 0.5979], ["C", "2i", 0.1962, 0.9306, 0.3741], ["C", "2i", 0.1962, 0.1147, 0.1319], ["C", "2i", 0.1922, 0.8734, 0.448], ["C", "2i", 0.2027, 0.3316, 0.2562], ["C", "2i", 0.2768, 0.5634, 0.9077], ["C", "2i", 0.3132, 0.207, 0.2096], ["C", "2i", 0.302, 0.2511, 0.9397], ["C", "2i", 0.3119, 0.4388, 0.3244], ["C", "2i", 0.3436, 0.4487, 0.5833], ["C", "2i", 0.3567, 0.7083, 0.6969], ["C", "2i", 0.3927, 0.6036, 0.117], ["C", "2i", 0.4118, 0.44, 0.5103], ["C", "2i", 0.4644, 0.5769, 0.652], ["C", "2i", 0.4659, 0.815, 0.7658], ["O", "2i", 0.0093, 0.8719, 0.8843], ["O", "2i", 0.1159, 0.2449, 0.9641], ["O", "2i", 0.3013, 0.031, 0.0805]], "relaxed_in": "r²SCAN+rVV10", "starting_structure": "a measured one from the Crystallography Open Database"}, "values": {"refractive_index_at_long_wavelengths": 1.79, "electronic_permittivity": 3.19, "refractive_index_at_589_nm": 1.86, "refractive_index_at_589_nm_by_polarisation": {"at 26° from b": 1.63, "at 53° from c": 1.88, "at 38° from c": 2.04}, "birefringence_at_long_wavelengths": 0.302, "birefringence_at_589_nm": 0.405, "abbe_number": 12, "onset_of_direct_absorption_at_1_per_μm_eV": 2.89, "onset_above_band_gap_eV": 0.24, "onset_of_direct_absorption_at_10_per_μm_eV": 3.59, "direct_absorption_at_589_nm_per_μm": 0, "efficiency_of_an_ideal_solar_cell_0.5_μm_thick_by_direct_absorption_percent": 3.4}, "ground_state": {"method": "r²SCAN+rVV10", "program": "dft", "energy_above_hull_meV_per_atom": 167, "magnetic_order": "ferromagnetic", "kind_of_order_is_decided_in_this_method": false}, "notes_on_the_results": {"notes": ["Every transition is moved up by 1.35 eV, which makes the least direct gap 2.84 eV, as in HSE06. The band gap in HSE06 is 2.65 eV, and without a phonon or the flip of a spin nothing is absorbed between the two.", "The transition across r²SCAN+rVV10's least direct gap, at the zone-boundary point k = (0.5, −0.5, 0), is weak: its Kane energy 2|p|²/m is 0.09 eV, as a mean over polarisations. The first transition at that point whose mean Kane energy is 1 eV or more lies 0.79 eV higher.", "Some polarisation reaches 1 per μm at 2.84 eV, but from 3.18 to 3.51 eV none does, and only at 4.84 eV do they all. The first polarisation lies nearly perpendicular to the ab plane and the last at 36° from a, 82° apart. In between, the strongest absorption falls back to 0.05 per μm, at 3.22 eV.", "Up to 10 eV, the mean ε₂, smoothed by 0.1 eV, has peaks of 5.4 at 3.7 eV, 1.5 at 4.5 eV, 4.0 at 6.8 eV and 0.93 at 8.7 eV.", "Sunlight (AM1.5G) offers 4.5 mA/cm² above the band gap of 2.65 eV, of which a film 500 nm thick on a mirror, with no reflection at its front, absorbs 1.6 by direct transitions. With only the radiative loss of a perfect absorber with that gap, a film's efficiency would be 3.4%.", "A weaker band lies below the main absorption, and the onset at 1 per μm may be either's.", "The remaining notes are on the crystal's structure and ground state.", "The magnetic order is undecided, since the lowest states are too close to rank with confidence."]}, "run_times": {"this_property": ["HSE06 single point with band energies (79 atoms, 12 k-points, bands at 6 k-points, spin-polarised): 76 s on 32 vCPUs (AMD EPYC).", "r²SCAN+rVV10 single point with independent-particle optics (79 atoms, 60 k-points, 311 bands, k·p interpolation between the k-points, spin-polarised): 3.2 min on 16 vCPUs (AMD EPYC).", "r²SCAN+rVV10 single point with independent-particle optics (79 atoms, 60 k-points, 1 k-point for the optics, 99 empty bands, spin-polarised): 3.4 min on 16 vCPUs (AMD EPYC).", "Together these used 2.4 vCPU-hours."]}}